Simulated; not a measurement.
{"formula": "Y3Pt2AgIn3", "space_group": "P-62m", "property": "optical response and colour of a metal", "method": {"name": "r²SCAN", "program": "dft", "known_error": "In our tests on 21 metals, its reflectance near 633 nm missed the measured one by 4 percentage points in the median, but by 19 to 28 in copper, TiN and AuAl₂, and in an earlier test by 38 in VN."}, "notes": ["The spectrum is that of independent particles, without local fields or spin–orbit coupling. The free electrons' damping isn't calculated, but taken as 0.1 eV. The transitions between bands are smeared by 0.1 eV, and their lifetimes, which would smooth peaks and dips, are left out.", "A reflectance is a flat surface's at normal incidence, and the colour is that of its mirror reflection in daylight. They and ε are means over polarisations. The film is free-standing and has that mean ε, and the sunlight is AM1.5G. The sphere is far smaller than the wavelength, and a value for a range is a mean over photon energy. The dip is the lowest clear local minimum from 390 to 750 nm, and its place is only rough.", "The lowest plasmon is taken as the first energy at which ε₁ rises through zero with an ε₂ under 2, or under 5 if that zero is sharp. The strongest peak of energy loss can lie far higher. Over 8 eV ε₁ often grazes zero, so the plasmon can be many eV wide, and another zero could have counted. Its energy hasn't been tested against measurement."], "values": {"unscreened_plasma_energy_of_free_electrons_eV": 3.86, "least_unscreened_plasma_energy_over_polarisations_eV": 2.88, "polarisation_of_plasmon_and_onset": "along c", "lowest_plasmon_eV": 11.82, "interband_onset_eV": null, "reflectance_percent": {"450 nm": 47, "550 nm": 54, "633 nm": 53, "650 nm": 54}, "permittivity_at_633_nm": {"ε1": 1.0, "ε2": 22}, "dip_in_reflectance": {"wavelength_nm": 440, "reflectance_percent": 46}, "interband_ε2": {"0.5 eV": 17, "0.75 eV": 15, "1 eV": 23, "1.25 eV": 34, "1.5 eV": 30, "2 eV": 22, "3 eV": 14, "5 eV": 6.3}, "colour_CIELAB": {"L*": 78, "a*": -1, "b*": 6, "C*": 6}, "sunlight_absorbed_by_an_opaque_piece_percent": 44, "daylight_through_a_10_nm_film_percent": 24, "width_of_hyperbolic_range_eV": 0.0, "absorption_of_a_small_sphere_in_water_um2_per_um3": {"400 to 700 nm": 16, "700 to 1350 nm": 4.6}, "mean_interband_ε2_from_800_to_2500_nm": 25}, "structure": {"cell": {"a": 7.788, "c": 3.772}, "sites": [["Y", "3f", 0.4104, 0, 0], ["Pt", "2d", "1/3", "2/3", 0.5], ["Ag", "1a", 0, 0, 0], ["In", "3g", 0.7324, 0, 0.5]], "relaxed_in": "r²SCAN", "starting_structure": "a calculated one from the Open Quantum Materials Database"}, "ground_state": {"method": "r²SCAN", "program": "dft", "energy_above_hull_meV_per_atom": 0, "magnetic_order": "none"}, "notes_on_the_results": {"notes": ["The free electrons' plasma energy is 3.86 eV (2.9 across c and 5.3 along c). The plasmon is given for light polarised along c, where the crystal conducts best. That polarisation's ε₁ first rises through zero at 0.95 eV, but with an ε₂ of 10 that is too damped to count as a plasmon. The lowest zero that is sharp, or has little loss, is the plasmon at 11.82 eV.", "Up to 8 eV, the mean ε₂ of the transitions between bands has a local peak of 36 at 1.3 eV. For light polarised along c, the ε₂ of the transitions between bands is already over 1 at 0.3 eV, the lowest energy that is looked at, so no onset is given. A clear window, in which it stays under 1 just above the plasmon, is looked for only where the plasmon lies under 5 eV.", "At 633 nm, by axis, ε is 1.2 + 26i across c and 0.66 + 13i along c. Depending on the polarisation, it reflects 57% across c and 46% along c, a contrast of 11 points.", "The absorption of a small sphere of it in water has no strong, clear peak between 0.5 and 5 eV, but rises to 87 μm² per μm³ by 5 eV. The sphere's plasmon needs ε₁ near −3.5 and a small ε₂.", "From 1.19 eV to 1.93 eV, ε₁ is negative for one polarisation and positive for another, and that is the widest of several such stretches. But to count as hyperbolic it has to be larger in size than ε₂ in both, and no such range is 0.05 eV wide. Within that stretch it comes nearest at 1.39 eV, where ε is 10 + 40i across c and −7.3 + 28i along c."]}, "run_times": {"this_property": ["r²SCAN single point with independent-particle optics (9 atoms, 432 k-points, 148 bands, k·p interpolation between the k-points): 1.8 min on 4 vCPUs (AMD EPYC)."]}}